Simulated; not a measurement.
{"formula": "Ca3Ga2N4", "space_group": "C2/c", "property": "elastic stiffness", "method": {"name": "r²SCAN, from the stresses under strains of about 1% with the atoms relaxed, at 0 K", "program": "dft", "known_error": "In our tests of r²SCAN on semiconductors and insulators without moments, the bulk modulus was typically 6% from the measured one (167 crystals), and the shear modulus 4%, mostly too high (57)."}, "notes": ["The constants are the independent ones, in Voigt's notation, with x along a and y in the plane of a and b.", "The first three moduli are a polycrystal's, as Hill's means of Reuss's and Voigt's bounds, and they give the sound speeds and the Debye temperature. The hydrostatic bulk modulus is a single crystal's, in the limit of zero pressure. The minimum conductivity is Cahill's estimate of what vibrations alone would carry in the same solid fully disordered, at high temperature, and isn't the crystal's.", "An elastically stable crystal can still have unstable vibrations.", "The remaining notes are on the crystal's structure and ground state.", "The gap in r²SCAN is typically 20 to 30% too narrow, by our tests."], "values": {"bulk_modulus_GPa": 117, "shear_modulus_GPa": 71.2, "young_modulus_GPa": 178, "poisson_ratio": 0.25, "elastically_stable": true, "elastic_constants_GPa": {"C11": 207, "C12": 75.7, "C13": 79.9, "C22": 223, "C23": 69.5, "C33": 182, "C44": 84.4, "C55": 79.9, "C66": 77.7, "C15": -10.7, "C25": 21.2, "C35": 15.0, "C46": 25.9}, "density_g_per_cm3": 4.27, "hydrostatic_bulk_modulus_GPa": 116, "bulk_modulus_bounds_GPa": [116, 118], "shear_modulus_bounds_GPa": [68.2, 74.2], "universal_anisotropy_index": 0.46, "bulk_over_shear_modulus": 1.65, "young_moduli_along_x_y_z_GPa": [156, 179, 141], "linear_compressibilities_along_x_y_z_per_TPa": [2.46, 2.67, 3.47], "longitudinal_sound_speed_km_per_s": 7.05, "transverse_sound_speed_km_per_s": 4.08, "mean_sound_speed_km_per_s": 4.53, "debye_temperature_K": 565, "minimum_lattice_thermal_conductivity_W_per_m_K": 1.5}, "measured": ["Measured: density 4.211 g/cm³ (α, monoclinic, X-ray density)."], "structure": {"cell": {"a": 10.628, "b": 8.321, "c": 5.553, "beta": 91.19}, "sites": [["Ca", "4e", 0, 0.1016, 0.25], ["Ca", "8f", 0.1163, 0.3647, 0.5449], ["Ga", "8f", 0.203, 0.1192, 0.9054], ["N", "8f", 0.1178, 0.325, 0.0185], ["N", "8f", 0.158, 0.0812, 0.568]], "relaxed_in": "r²SCAN", "starting_structure": "a measured one from the Crystallography Open Database"}, "ground_state": {"method": "r²SCAN", "program": "dft", "energy_above_hull_meV_per_atom": 0, "magnetic_order": "none"}, "run_times": {"this_property": ["r²SCAN relaxation in a fixed cell for the elastic constants, 5 runs (18 atoms, 90 k-points): from 9 s to 26 s (both of those: 4 steps) on 16 vCPUs, summing to 85 s.", "r²SCAN relaxation in a fixed cell for the elastic constants, 4 runs (18 atoms, 90 k-points, 4 steps): 3 to 4 s each on one H100 GPU, summing to 14 s.", "Together these used 23 vCPU-minutes and 14 s of an H100."]}}